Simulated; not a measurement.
{"formula": "CeS2I2", "space_group": "P-1", "property": "spin–orbit splittings at the band edges", "method": {"name": "r²SCAN with spin–orbit coupling", "program": "dft", "known_error": "In our tests on 11 semiconductors with no atom heavier than tellurium, r²SCAN's split-off energies were typically 5% under the measured ones (in Carrier and Wei, arXiv:cond-mat/0403409), while its gaps are usually too narrow, and its spin splittings have had only one test against measurement (Sakano et al., arXiv:1205.3005)."}, "notes": ["The bands, and so the gap, were made self-consistent with spin–orbit coupling, with no atom moved.", "The crystal has an inversion, which with time reversal keeps every level twofold, so no band's spins are split.", "Coordinates of k are in the reciprocal axes of the conventional cell.", "The remaining notes are on the crystal's structure and ground state.", "r²SCAN leaves the 4f electron of trivalent Ce at the Fermi level, which can make an insulator a metal. A partly filled 4f shell has several states in r²SCAN, and a calculation can end in one that is up to 0.1 eV per atom above the lowest."], "caution": "The crystal's structure or ground state is in some doubt; see the notes after the results.", "structure": {"cell": {"a": 7.541, "b": 7.575, "c": 8.029, "alpha": 65.99, "beta": 61.47, "gamma": 60.29}, "sites": [["Ce", "2i", 0.1448, 0.1421, 0.0018], ["S", "2i", 0.1424, 0.0468, 0.7033], ["S", "2i", 0.293, 0.7849, 0.8762], ["I", "2i", 0.0421, 0.4172, 0.2621], ["I", "2i", 0.4193, 0.7927, 0.2675]], "relaxed_in": "r²SCAN+rVV10", "starting_structure": "a calculated one from the Alexandria database"}, "values": {"r²SCAN_gap_without_the_coupling_eV": 0.77, "r²SCAN_gap_with_the_coupling_eV": 0.71, "valence_top_at": "zone-boundary point k = (0.5, 0, 0.5)", "conduction_bottom_at": "near k = (0.67, 0.42, 0.42)", "valence_spin_splitting_meV": 0, "valence_spin_splitting_coefficient_α_eV_Å": 0, "conduction_spin_splitting_meV": 0, "conduction_spin_splitting_coefficient_α_eV_Å": 0}, "ground_state": {"method": "r²SCAN+rVV10", "program": "dft", "energy_above_hull_meV_per_atom": 12, "magnetic_order": "none"}, "notes_on_the_results": {"notes": ["Without the coupling, the conduction edge at the zone-boundary point k = (0.5, 0.5, 0) has three levels within 132 meV. With it, the second pair of levels there lies 125 meV higher than the first, and the third 175 meV higher. The closest fit to one threefold level has a split-off energy of 97 meV. That doesn't count as a value, since they may be unrelated f levels of Ce.", "Without the coupling, the valence edge isn't a threefold level that lies clear of the other bands, so it gets no split-off energy.", "The remaining notes are on the crystal's structure and ground state.", "At its size, the gap in r²SCAN+rVV10 is typically 20 to 40% too narrow, by our tests, and can be under half the real one.", "Its Ce comes out tetravalent, with no moment, which is doubtful in a compound without N, O, F or Cl: in our tests Ce was trivalent in all 30 such compounds that had a gap and a measured structure, though most of their formulas ask for that. So the real crystal, if it exists, may have moments on Ce, and then a narrower gap or none, whatever the method's usual error."]}, "run_times": {"this_property": ["r²SCAN single point (10 atoms, 3×3×3 k-mesh): 13 s on 4 vCPUs (Intel Xeon).", "r²SCAN single point (10 atoms, 5×5×5 k-mesh): 7 s on 16 vCPUs (AMD EPYC).", "r²SCAN single point with band energies, 2 runs (10 atoms, 4×4×4 k-mesh): 9 s (bands at 45 k-points) and 13 s (bands at 230 k-points) on 16 vCPUs (AMD EPYC).", "r²SCAN single point with band energies (10 atoms, 4×4×4 k-mesh, bands at 15 k-points): 37 s on 4 vCPUs (Intel Xeon).", "r²SCAN+SOC single point with band energies (10 atoms, 48 k-points, with a search for the band edges over many further k-points): 12 s on 16 vCPUs (AMD EPYC).", "Together these used 14 vCPU-minutes."]}}